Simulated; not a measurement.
{"formula": "Tb3Fe5O12", "space_group": "Ia-3d", "property": "relaxed structure and ground state", "method": {"name": "vdW-DF3-opt2", "program": "VASP 6.6.1", "in_general": "The crystal is relaxed with density functional theory in VASP, a plane-wave PAW code, using vdW-DF3-opt2, a nonlocal van der Waals functional, with spin. DFT starts from a learned potential's guess (PET-MAD or PET-OMat) where that lies near the starting structure, and from the starting structure too where the guess goes far. A few collinear magnetic orders are tried wherever a moment survives, and the relaxation keeps the starting symmetry unless such an order lowers it. All this is at 0 K, for perfectly ordered crystals, without zero-point energy, spin–orbit coupling or a Hubbard U. VASP gives the energies, forces and stresses, and our own optimiser moves the atoms and the cell, with the stress corrected for the finite cutoff.", "caveats": ["Holding 4f in the core can leave false steps in formation energy against La and Lu, which keep it in the valence. We haven't measured them in vdW-DF3-opt2. A frozen 4f shell overstates the lanthanides' contraction. In our r²SCAN tests against measured cells, insulators' volumes were typically 2% too large with Pr or Nd and 1 to 2% too small with Dy to Tm, against 0.5% too large with Y, La or Lu.", "Tb's filled 4f level can really lie above the anions' bands, and narrow the gap greatly. Tb₂O₃'s measured optical gap is 3.8 eV (quoted by Gillen et al., arXiv:1208.0503), while in our test HSE06 gave 5.1 with that shell frozen.", "This functional's exchange is a GGA's, which makes a magnetic insulator's gap far too narrow, or closes it. In our test rev-vdW-DF2 gave NiCl₂ 1.0 eV, where HSE06 gave 4.2.", "Our PAW files hold the 4f electrons of Tb in the core, as those of a trivalent ion, so its 4f moments and levels are left out unless a method treats that shell by name."]}, "notes": ["Tb is calculated as trivalent, with its 4f electrons held in the core, so their moment and levels are left out.", "This functional's exchange is a GGA's, which makes a magnetic insulator's gap far too narrow, or closes it. In our test rev-vdW-DF2 gave NiCl₂ 1.0 eV, where HSE06 gave 4.2."], "caution": "Some of these results are doubtful; see the notes after them.", "values": {"volume_Å3_per_atom": 11.73, "density_g_per_cm3": 6.71, "formation_energy_eV_per_atom": -2.367, "band_gap_eV": 0.52, "least_direct_gap_eV": 0.61, "magnetic_order_without_4f_moments": "ferrimagnetic", "net_spin_moment_without_4f_moments_μB_per_formula_unit": 5.0, "largest_atomic_spin_moment_without_4f_moments_μB": 3.48}, "structure": {"cell": {"a": 12.336}, "sites": [["Tb", "24c", 0.125, 0, 0.25], ["Fe", "16a", 0, 0, 0], ["Fe", "24d", 0.375, 0, 0.25], ["O", "96h", 0.0279, 0.0569, 0.6498]], "relaxed_in": "vdW-DF3-opt2", "starting_structure": "a measured one from the Crystallography Open Database", "before_relaxation": {"space_group": "Ia-3d", "cell": {"a": 12.435}, "sites": [["Tb", "24c", 0.125, 0, 0.25], ["Fe", "16a", 0, 0, 0], ["Fe", "24d", 0.375, 0, 0.25], ["O", "96h", 0.0271, 0.0562, 0.6495]]}}, "measured": ["Measured at an unlisted temperature: a = 12.435 Å (Izvestiya Akademii Nauk SSSR, Neorganicheskie Materialy 9, 809, 1973; COD 1525935). The relaxed volume is 2.4% smaller. In the measured cell, the relaxed fractional coordinates put every atom within 0.02 Å of its measured place."], "notes_on_the_results": {"notes": ["Relaxed Tb₃Fe₅O₁₂: space group Ia-3d, 80 atoms in the primitive cell, 11.73 Å³ per atom, 6.71 g/cm³", "Neighbours: Tb has 8 O (4 at 2.36 and 4 at 2.43 Å). Fe1 has 6 O at 2.01 Å [FeO₆ octahedron, angles 84 to 96°]. Fe2 has 4 O at 1.86 Å [FeO₄ tetrahedron, angles 100 to 115°]. O has 2 Fe at 1.86 and 2.01 Å (126° apart) and 2 Tb at 2.36 and 2.43 Å. The shortest Tb–Fe distance is 3.08 Å, Fe–Fe 3.45 Å and Tb–Tb 3.78 Å.", "Formation energy: −2.367 eV per atom, from hcp Tb (space group P6_3/mmc), ferromagnetic bcc Fe (space group Im-3m) and O₂ molecules.", "Holding 4f in the core can leave false steps in formation energy against La and Lu, which keep it in the valence. We haven't measured them in vdW-DF3-opt2. A frozen 4f shell overstates the lanthanides' contraction. In our r²SCAN tests against measured cells, insulators' volumes were typically 2% too large with Pr or Nd and 1 to 2% too small with Dy to Tm, against 0.5% too large with Y, La or Lu. Tb's filled 4f level can really lie above the anions' bands, and narrow the gap greatly. Tb₂O₃'s measured optical gap is 3.8 eV (quoted by Gillen et al., arXiv:1208.0503), while in our test HSE06 gave 5.1 with that shell frozen.", "Magnetism: undecided, since a doubled cell would be over our limit of 80 atoms, and so no order that alternates from cell to cell was tried. The results here are for the lowest order that was found without doubling the cell, which is ferrimagnetic, with a net moment of 5.00 μB per formula unit (μ₀M = 0.248 T). Spins are opposed in all of the Fe1–Fe2 pairs at 3.45 Å and in none of the Fe2–Fe2 pairs at 3.78 Å. The moments within atomic spheres, whose radii are about 0.4 of each atom's shortest bond and so grow with it, are Fe1 −3.48, Fe2 3.27, O 0.09 μB. Tb's 4f moment is left out, since its 4f electrons are held in the core.", "This is the lowest state found from 19 collinear starts. On one structure close to the final one, rougher runs with fewer k-points give the states these energies in meV per Fe, by the share of Fe1–Fe2 pairs that are opposed: this order (all at 3.45 Å), −323; half at 3.45 Å, −132; parallel (1.5 to 3.3 μB on Fe), 0. With each relaxed and with the full k-points, this state lies 238 meV per Fe below parallel spins. In the list, the state at 0 is a metal.", "Parallel spins stay a metal, where this order has a gap. They may have missed a filling of the orbitals that would give them one too, so the difference between the two may not be a coupling of the spins, and isn't counted as one.", "Band gap (vdW-DF3-opt2): 0.52 eV, from the top of the valence bands at Γ in the majority spin to the bottom of the conduction bands at Γ in the other. The least direct gap within one spin is 0.61 eV, at Γ."], "on_the_method": {"caveats": ["Parallel spins stay a metal, where this order has a gap. They may have missed a filling of the orbitals that would give them one too, so the difference between the two may not be a coupling of the spins, and isn't counted as one."]}}, "run_times": {"this_calculation": ["The learned potential PET-OMat, first guess at the structure, which DFT may not use (80 atoms): 15 s on 4 vCPUs (AMD EPYC).", "VASP, vdW-DF3-opt2 single point, 23 runs (80 atoms): from 8.4 min (3×3×3 k-mesh, light settings) to 4.3 h (3×3×3 k-mesh, spin-polarised, light settings) on 32 vCPUs, summing to 19 h.", "The learned potential PET-OMat, finite-difference Hessian to precondition DFT's relaxation, 3 runs (80 atoms): 13 to 16 s each on 4 vCPUs (AMD EPYC), summing to 42 s.", "VASP, vdW-DF3-opt2 relaxation, 3 runs (80 atoms, 3×3×3 k-mesh, spin-polarised): from 68 min (4 steps) to 4.5 h (7 steps) on 32 vCPUs, summing to 9.5 h.", "VASP, vdW-DF3-opt2 single point with band energies (80 atoms, 3×3×3 k-mesh, bands at 24 k-points, spin-polarised): 3.1 h on 32 vCPUs (AMD EPYC).", "Together these used 1001 vCPU-hours."]}}